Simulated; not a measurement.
{"property": "core-level binding energies and their shifts (XPS)", "surface": "amorphous InGaZnO₄ with 6.9 OH per nm²", "species": "Ta(NMe2)5 (pentakis(dimethylamido)tantalum), adsorbed whole. Its Ta is bonded to 1 O of the surface; 1 of its N is bonded to 1 Ga of the surface. It accepts 1 hydrogen bond.", "structure_from": "r²SCAN+rVV10 in our DFT code relaxed it, after a search with a learned potential. It's the lowest structure found in which the adsorbate stays whole, but the search also met a lower product of a reaction. In that functional it lies at -1.90 eV from the clean slab and the free adsorbate.", "series": ["Core levels after adsorption of compounds of Ta on amorphous InGaZnO₄ with 6.9 OH per nm², changing the ligands", "Core levels after adsorption of Ta(NMe2)5 on hydroxylated amorphous oxides, changing the oxide"], "slab": "The slab was cut from a glass that the learned potential PET-MAD-S 1.6 quenched from the melt, and that r²SCAN+rVV10 relaxed to zero stress. Its lower part is held, and carries three split water molecules. That potential placed the water, and annealed the slab, and r²SCAN+rVV10 then chose among several forms. Here its cell has 55 O, 12 Zn, 12 In, 12 Ga, 44 H, Ta, 10 C and 5 N in all, on 1.16 nm², which makes 0.86 of the added species per nm². This is one patch of 1.2 nm² of one glass, whose sites differ from each other and from other patches'. The clean face is metastable, as a rearranged form of a slab of 105 atoms lies about 0.4 eV lower in r²SCAN+rVV10.", "definition": "A binding energy is the energy that takes one electron out of that atom's core shell, with the other electrons relaxed and the nuclei held, as in the main line of an X-ray photoelectron spectrum (XPS). It counts from the clean face's vacuum level, with the substrate's own lines held where they are on the clean face, as spectra are aligned in practice. A measured spectrum counts from the sample's Fermi level, and so lies several eV lower, so it's the distances between the lines here, the substrate's included, that compare with one. A shift is this line less the other, so that a positive one is a higher binding energy. Its initial-state part is the change in the depth of the shell's Kohn–Sham level without a hole, and its final-state part is the rest, which is negative where the hole is better screened. Satellites, multiplets and vibrations are left out.", "method": "Plane-wave PAW DFT in VASP 6.6.1, in r²SCAN, HSE06 and PBEsol, all on that one structure, with a cutoff of 450 eV, real-space projectors, Gaussian smearing of 0.05 eV, the Γ point, and the Coulomb kernel cut off across the vacuum. The PAW files are O, Zn, In_d, Ga_d, H, Ta_pv, C and N_GW. Each energy is the difference of two self-consistent total energies, with and without the hole (ΔSCF). The hole is spherical and has no spin, and the rest of the core is frozen. The runs have no spin. The electron leaves the slab. Our own classical correction turns the thin slab, with a hole in every cell, into a thick solid with one hole. It treats the hole as a charge in a layered dielectric (after Komsa and Pasquarello, Phys. Rev. Lett. 110, 095505, 2013), whose permittivity is the slab's own answer to a field in r²SCAN. With a hole the bands' fillings are held, with few or no empty bands, so VASP's warnings of too few bands and of their order are expected. The energy is minimised until a step gains under 3 meV, or for at most 16 steps (twice, if those still gain over 30), in PBEsol from the ground state's orbitals, and then in each other functional from the last one's. That aims at the state which grows out of the ground state, though where the hole pulls an empty level down, electrons can drift into it. Charges are Bader's, from critic2, and count the hole's own. They're only a rough guide to a shift, since a hole makes its atom's basin swell, and the border between two atoms of one element moves easily. So a species' gain of Bader electrons overstates what the hole draws from the slab, most of all where its atom is bonded to the surface. A bond here is a distance within about 0.4 Å of the sum of two covalent radii.", "scale": "The calculation gives only differences, so each functional is made to match one measured line of each element, which no shift depends on: Ta 4f7/2 at 21.6 eV from the Fermi level in tantalum (as given by the X-Ray Data Booklet), with HSE06 made to match r²SCAN on TaCl5 gas instead; N 1s at 405.52 eV in NH3 gas (as given by Jana and Herbert, 2023); C 1s at 290.84 eV in CH4 gas (as given by Wang and Chong, 2025); O 1s at 539.9 eV in H2O gas (as given by Ozaki et al., 2016); Ga 2p3/2 at 1116.4 eV from the Fermi level in gallium (as given by the X-Ray Data Booklet), with HSE06 made to match r²SCAN on GaMe3 gas instead; In 3d5/2 at 443.9 eV from the Fermi level in indium (as given by the X-Ray Data Booklet), with HSE06 made to match r²SCAN on InMe3 gas instead; Zn 2p3/2 at 1021.8 eV from the Fermi level in zinc (as given by the X-Ray Data Booklet), with HSE06 made to match r²SCAN on ZnMe2 gas instead. ", "known_errors": "Our lab check was on OH, water and small molecules on oxides, half of them on TiO₂. r²SCAN missed 14 measured shifts between two lines of one element in one sample by 0.30 eV on average, or 11% of their mean size (HSE06 by 0.31 eV and PBEsol by 0.29 eV), and by 1.1 at most, and had the right sign in 14 of the 14 of 0.2 eV or more. It missed 4 distances between lines of unlike elements by 0.34 eV on average, or 0.16% (HSE06 by 0.26 eV and PBEsol by 0.53 eV), and by 0.5 at most. That met our own marks. It had no case like this one, with such a species on this sort of substrate, so these values' errors may be larger. A transition metal's own line in a compound is less sure: r²SCAN missed 6 measured shifts of Ti, Cr, Fe and Co between gases by 0.45 eV on average, or 18% (HSE06 by 0.30 eV). The scale of Ta, Ga, In and Zn is set in a metallic crystal, and carries over to other materials less well. On such scales r²SCAN's binding energies of gases were off from measurements by -0.1 to +0.1 eV for Sn, -1.2 to -0.3 eV for Ti, -1.1 to -0.3 eV for Cr, +0.3 to +0.4 eV for Fe and +0.2 to +0.9 eV for Co (at most 0.3%), and no other element was tested. A distance between such a line and another element's has that error too, and shifts between like compounds should be surer. On the molecules by which we chose the PAW files, r²SCAN's shifts differed on average from those of all-electron PySCF, whose whole core relaxes, by 0.19 eV for Ta (6%; 3 molecules; 0.07 eV in the final-state part alone), 0.04 eV for N (1%; 8 molecules; 0.02 eV in the final-state part alone), 0.05 eV for C (1%; 10 molecules; 0.03 eV in the final-state part alone), 0.03 eV for O (2%; 8 molecules; 0.05 eV in the final-state part alone), 0.04 eV for Ga (2%; 4 molecules; 0.29 eV in the final-state part alone), 0.04 eV for In (2%; 3 molecules; 0.08 eV in the final-state part alone) and 0.14 eV for Zn (6%; 3 molecules; 0.29 eV in the final-state part alone). In tests on a few insulators and semiconductors, a line moved by 0.03 eV on average and 0.16 at most with the holes twice as far apart, at the same coverage (21 holes, in PBEsol); by 0.03 eV on average and 0.10 at most with a thicker slab (9 holes, in PBEsol); by 0.01 eV on average and 0.08 at most with a finer k-mesh (15 holes, in PBEsol); by 0.03 eV on average and 0.13 at most with a cutoff of 600 eV and exact projectors (9 holes, in r²SCAN). Between our thin slabs of one compound, the distance of the substrate's own lines from each other varies by up to about 0.4 eV (0.7 in SrTiO₃). No shift of a surface species from a free molecule was checked against measurements, and such a one also has the error of the face's vacuum level. The lines are for this coverage, and include the field of the species in the other cells. In three PBEsol tests outside metals, a quarter of the coverage moved a line by 0.14 to 0.37 eV, or 14 to 27% of the species' change to the vacuum level. A line also depends on its structure: bonds 0.02 Å shorter moved one molecule's Hf 4f by 0.22 eV.", "substrate": {"about": "Its own lines are of a hole on one atom near the clean slab's middle, which is only 5 Å under its outermost atoms, moved by their initial-state shifts to the mean of that element's atoms there.", "binding_energy_eV": {"In 3d5/2": {"r²SCAN": 448.97, "HSE06": 449.05, "PBEsol": 448.82}, "Ga 2p3/2": {"r²SCAN": 1121.72, "HSE06": 1121.84, "PBEsol": 1121.49}, "Zn 2p3/2": {"r²SCAN": 1025.85, "HSE06": 1025.97, "PBEsol": 1025.75}, "O 1s": {"r²SCAN": 534.55, "HSE06": 534.54, "PBEsol": 534.64}}, "standard_deviation_of_those_atoms'_levels_in_r²SCAN_eV": {"In": 0.35, "Ga": 0.36, "Zn": 0.21, "O": 0.43}, "electronic_permittivity_in_the_slab's_middle_in_r²SCAN": 4.0, "change_of_the_vacuum_level_from_the_clean_face's_in_r²SCAN_eV": -0.59}, "lines": [{"line": "Ta 4f7/2", "atom": "Ta1", "which_is": "Ta in Ta(NMe2)5, bonded to 5 N, and to O of the surface", "atoms_like_it_with_itself": 1, "bond_lengths_ang": {"N": [2.0, 2.03, 2.07, 2.08, 2.35], "surface O": [2.11]}, "height_over_the_clean_face's_outermost_heavy_atom_ang": 1.6, "binding_energy_eV": {"r²SCAN": 29.55, "HSE06": 29.57, "PBEsol": 28.95}, "shifts": [{"from": "free Ta(NMe2)5's Ta bonded to 5 N", "eV": {"r²SCAN": 0.17, "HSE06": 0.23, "PBEsol": 0.05}, "initial-state_part_in_r²SCAN_eV": 1.04, "final-state_part_in_r²SCAN_eV": -0.87}], "in_r²SCAN": {"bader_charge_without_and_with_the_hole_e": [2.66, 2.37], "species'_gain_of_bader_electrons_with_the_hole": 0.19, "correction_for_the_hole's_images_already_included_eV": 3.22}}, {"line": "N 1s", "atom": "N2", "which_is": "N in Ta(NMe2)5, bonded to 2 C and Ta, and to Ga of the surface", "atoms_like_it_with_itself": 1, "bond_lengths_ang": {"C": [1.47, 1.47], "Ta": [2.35], "surface Ga": [2.05]}, "height_over_the_clean_face's_outermost_heavy_atom_ang": 1.4, "binding_energy_eV": {"r²SCAN": 402.97, "HSE06": 403.07, "PBEsol": 403.07}, "shifts": [{"from": "free Ta(NMe2)5's N bonded to 2 C and Ta (the mean of 5 such atoms, at 402.88 eV in r²SCAN, which lie from 402.74 to 403.32)", "eV": {"r²SCAN": 0.08, "HSE06": 0.13, "PBEsol": 0.02}, "initial-state_part_in_r²SCAN_eV": 0.93, "final-state_part_in_r²SCAN_eV": -0.85}], "in_r²SCAN": {"bader_charge_without_and_with_the_hole_e": [-1.25, -1.18], "species'_gain_of_bader_electrons_with_the_hole": 0.23, "correction_for_the_hole's_images_already_included_eV": 3.15}}, {"line": "C 1s", "atom": "C3", "which_is": "C in Ta(NMe2)5, bonded to 3 H and N", "atoms_like_it_with_itself": 10, "bond_lengths_ang": {"H": [1.09, 1.1, 1.1], "N": [1.44]}, "height_over_the_clean_face's_outermost_heavy_atom_ang": 0.5, "binding_energy_eV": {"r²SCAN": 289.9, "HSE06": 289.98, "PBEsol": 289.76}, "shifts": [{"from": "free Ta(NMe2)5's C bonded to 3 H and N", "eV": {"r²SCAN": -0.77, "HSE06": -0.71, "PBEsol": -0.88}, "initial-state_part_in_r²SCAN_eV": 0.42, "final-state_part_in_r²SCAN_eV": -1.19}], "in_r²SCAN": {"bader_charge_without_and_with_the_hole_e": [0.37], "species'_gain_of_bader_electrons_with_the_hole": 0.08, "range_of_the_like_atoms'_initial-state_shifts_from_this_one_eV": [-0.46, 0.33], "correction_for_the_hole's_images_already_included_eV": 3.09}}, {"line": "N 1s", "atom": "N4", "which_is": "N in Ta(NMe2)5, bonded to 2 C and Ta", "atoms_like_it_with_itself": 2, "bond_lengths_ang": {"C": [1.45, 1.45], "Ta": [2.03]}, "height_over_the_clean_face's_outermost_heavy_atom_ang": 1.1, "binding_energy_eV": {"r²SCAN": 402.1, "HSE06": 402.19, "PBEsol": 402.2}, "shifts": [{"from": "free Ta(NMe2)5's N bonded to 2 C and Ta (the mean of 5 such atoms, at 402.88 eV in r²SCAN, which lie from 402.74 to 403.32)", "eV": {"HSE06": -0.75, "PBEsol": -0.86}, "initial-state_part_in_r²SCAN_eV": 0.2, "final-state_part_in_r²SCAN_eV": -0.99}], "in_r²SCAN": {"bader_charge_without_and_with_the_hole_e": [-1.25, -1.19], "species'_gain_of_bader_electrons_with_the_hole": 0.11, "range_of_the_like_atoms'_initial-state_shifts_from_this_one_eV": [0.0, 0.05], "correction_for_the_hole's_images_already_included_eV": 3.16}}, {"line": "N 1s", "atom": "N5", "which_is": "N in Ta(NMe2)5, bonded to 2 C and Ta", "atoms_like_it_with_itself": 2, "bond_lengths_ang": {"C": [1.46, 1.47], "Ta": [2.07]}, "hydrogen_bonds": ["accepted from O, 1.98 Å from the H"], "height_over_the_clean_face's_outermost_heavy_atom_ang": 1.4, "binding_energy_eV": {"r²SCAN": 402.85, "HSE06": 402.92, "PBEsol": 402.97}, "shifts": [{"from": "free Ta(NMe2)5's N bonded to 2 C and Ta (the mean of 5 such atoms, at 402.88 eV in r²SCAN, which lie from 402.74 to 403.32)", "eV": {"r²SCAN": -0.04, "HSE06": -0.02, "PBEsol": -0.09}, "initial-state_part_in_r²SCAN_eV": 0.91, "final-state_part_in_r²SCAN_eV": -0.95}], "in_r²SCAN": {"bader_charge_without_and_with_the_hole_e": [-1.24, -1.17], "species'_gain_of_bader_electrons_with_the_hole": 0.13, "range_of_the_like_atoms'_initial-state_shifts_from_this_one_eV": [0.0, 0.07], "correction_for_the_hole's_images_already_included_eV": 3.18}}, {"line": "O 1s", "atom": "O6", "which_is": "surface O bonded to H and Ga, and to Ta of the species", "atoms_like_it_with_itself": 1, "bond_lengths_ang": {"H": [0.97], "Ga": [1.99], "species Ta": [2.11]}, "hydrogen_bonds": ["donated to O, 2.02 Å from the H"], "height_over_the_clean_face's_outermost_heavy_atom_ang": -0.5, "binding_energy_eV": {"r²SCAN": 536.22, "HSE06": 536.25, "PBEsol": 536.13}, "shifts": [{"from": "the substrate's own line", "eV": {"r²SCAN": 1.67, "HSE06": 1.71, "PBEsol": 1.49}, "initial-state_part_in_r²SCAN_eV": 0.74, "final-state_part_in_r²SCAN_eV": 0.93}], "in_r²SCAN": {"bader_charge_without_and_with_the_hole_e": [-1.28, -0.88], "correction_for_the_hole's_images_already_included_eV": 3.05}}, {"line": "Ga 2p3/2", "atom": "Ga7", "which_is": "surface Ga bonded to 4 O, and to N of the species", "atoms_like_it_with_itself": 1, "bond_lengths_ang": {"O": [1.89, 1.93, 1.96, 1.99], "species N": [2.05]}, "height_over_the_clean_face's_outermost_heavy_atom_ang": -0.6, "binding_energy_eV": {"r²SCAN": 1121.85, "HSE06": 1122.01, "PBEsol": 1121.61}, "shifts": [{"from": "the substrate's own line", "eV": {"r²SCAN": 0.13, "HSE06": 0.17, "PBEsol": 0.12}, "initial-state_part_in_r²SCAN_eV": -0.04, "final-state_part_in_r²SCAN_eV": 0.17}], "in_r²SCAN": {"bader_charge_without_and_with_the_hole_e": [1.89, 2.24], "correction_for_the_hole's_images_already_included_eV": 3.01}}], "agreement_of_the_functionals": {"shifts_whose_sign_they_agree_on": 4, "shifts_whose_sign_they_disagree_on": 0, "other_shifts_within_0.1_eV_of_zero_in_one_or_more": 3, "their_mean_span": "0.13 eV, or 25% of the shifts' mean size"}, "clean_face's_top_atoms'_binding_energies_in_r²SCAN_eV": ["O bonded to H, Ga and In, 2.7 Å deep: 535.99", "O bonded to H, Ga and In, 0.3 Å deep: 537.20", "Ga bonded to 4 O, 2.0 Å deep: 1121.90", "Ga bonded to 4 O, 2.5 Å deep: 1122.23", "O bonded to H and Ga, 0.0 Å deep: 536.09", "O bonded to H and Ga, 0.4 Å deep: 536.46", "O bonded to H and 2 Zn, 1.8 Å deep: 536.45", "O bonded to H, In and Zn, 0.5 Å deep: 535.83", "Ga bonded to 5 O, 1.8 Å deep: 1122.26"], "structure": {"about": "In Å, with z along the outward normal. The atoms with lines are numbered, and the rest of the species and the slab's nearest atoms follow.", "cell_ang": [[10.829, 0.0, 0.0], [0.318, 10.751, 0.0], [0.0, 0.0, 27.0]], "atoms": ["Ta1 0.00 0.00 0.00", "N2 1.78 1.52 -0.19", "C3 1.86 -2.35 -1.03", "N4 -1.35 1.45 -0.44", "N5 -1.51 -1.41 -0.13", "O6 0.53 0.22 -2.03", "Ga7 2.16 1.35 -2.19", "C -0.71 -0.77 2.83", "N -0.05 0.23 1.99", "C 0.50 1.24 2.87", "H -1.57 -0.34 3.35", "H -1.04 -1.63 2.25", "H -0.01 -1.14 3.60", "H 0.93 2.06 2.31", "H 1.27 0.82 3.53", "H -0.29 1.65 3.52", "C -1.34 -2.86 -0.04", "C -2.89 -1.09 0.22", "H -1.50 -3.22 0.99", "H -0.35 -3.16 -0.35", "H -2.09 -3.37 -0.66", "H -3.14 -0.07 -0.04", "H -3.06 -1.23 1.30", "H -3.59 -1.78 -0.28", "C 1.52 2.96 0.01", "C 2.99 1.16 0.57", "H 1.36 3.21 1.06", "H 0.65 3.27 -0.56", "H 2.39 3.54 -0.32", "H 3.26 0.12 0.36", "H 2.83 1.26 1.65", "H 3.84 1.80 0.28", "C 2.00 -2.04 1.29", "N 1.40 -1.53 0.06", "H 1.83 -1.36 2.12", "H 3.08 -2.17 1.17", "H 1.60 -3.03 1.55", "H 1.79 -3.42 -0.79", "H 1.25 -2.20 -1.92", "H 2.92 -2.17 -1.28", "C -1.98 1.61 -1.74", "C -1.87 2.46 0.47", "H -1.82 0.75 -2.38", "H -3.06 1.75 -1.64", "H -1.57 2.49 -2.26", "H -1.71 3.46 0.05", "H -2.96 2.34 0.62", "H -1.38 2.40 1.44", "H 0.28 -0.37 -2.76", "O 1.87 3.01 -3.05", "O 2.84 0.08 -3.48", "O 4.07 1.79 -2.12", "H 8.65 -1.50 -1.99", "H 2.79 -5.48 -1.01", "H -2.92 3.99 -2.56", "O 0.34 -1.90 -4.08", "H 5.07 -0.52 -1.07", "O -0.63 4.72 -2.18", "Ga 2.18 -1.49 -4.11", "H -0.76 5.67 -2.14", "O -3.42 3.85 -3.38", "O 3.46 -2.80 -3.71", "O 3.43 -5.50 -1.73", "O 8.23 -1.76 -2.84", "O 5.48 -0.60 -1.93", "H -4.49 2.43 -3.85", "Zn 3.84 3.54 -2.77", "Ga 4.73 0.51 -3.35", "In 6.11 -2.28 -3.01", "Zn -2.19 3.75 -4.93", "Ga 0.63 4.30 -3.43", "Zn 2.93 -4.58 -3.39"]}, "run_times": ["the ground state of a slab in VASP, in PBEsol and then r²SCAN and then HSE06, with its answer to a field (151 atoms): 2,492 s on 16 vCPUs (AMD EPYC).", "a core hole of a slab in VASP, in PBEsol and then r²SCAN and then HSE06, 7 runs (151 atoms): 1,172 to 1,654 s each on 16 vCPUs (AMD EPYC, Intel Xeon)."]}